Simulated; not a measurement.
{"formula": "MnGa2TeO8", "space_group": "Cmmm", "property": "magnetic ground state among collinear orders", "method": {"name": "r²SCAN+U (U = 1.7 eV on Mn)", "program": "dft", "known_error": "On oxides and halides with a U in our tests, it told rightly whether a magnet has a net moment or is an antiferromagnet in 158 of 184, missed measured ordered moments by 0.3 μB on average, and gave an order to 10 of 11 that really have none. Its competing phases and elements may have used one too. Put on one zero, their energies agreed within 0.13 meV per atom in nine of ten, but about one magnetic run in fifty ended in another state."}, "notes": ["The moments are spins alone, and a site's is that within a sphere whose radius is about 0.4 of its atom's shortest bond.", "The values with spin–orbit coupling rest on a further run, with no atom moved and the spins started along c. All the others leave it out.", "In our tests on oxides, the gap in r²SCAN with a U missed measured ones by 0.5 eV on average, and was about as often too wide as too narrow."], "caution": "Some of these results are doubtful; see the notes after them.", "values": {"magnetic_order": "antiferromagnetic", "kind_of_order_is_decided_in_this_method": true, "net_moment_μB_per_formula_unit": 0.0, "site_moments_μB": {"Mn": [2.61, -2.61]}, "with_spin_orbit": {"sizes_of_spin_moments_μB": {"Mn": 2.61}}, "without_it_on_the_same_k_points": {"sizes_of_spin_moments_μB": {"Mn": 2.61}}, "list_of_orders": [{"order": "the ground state's order (spins opposed in half of the Mn–Mn pairs at 4.55 Å and all at 5.93 Å)", "energy_meV_per_magnetic_atom": -4.6}, {"order": "spins opposed in half of the Mn–Mn pairs at 4.55 Å and none at 5.93 Å", "energy_meV_per_magnetic_atom": -3.8}, {"order": "spins opposed in all of the Mn–Mn pairs at 4.55 Å and all at 5.93 Å", "energy_meV_per_magnetic_atom": -1.3}, {"order": "spins opposed in none of the Mn–Mn pairs at 4.55 Å and all at 5.93 Å", "energy_meV_per_magnetic_atom": -0.8}, {"order": "parallel spins", "energy_meV_per_magnetic_atom": 0}]}, "structure": {"cell": {"a": 6.274, "b": 6.585, "c": 5.929}, "sites": [["Mn", "2a", 0, 0, 0], ["Ga", "4l", 0, 0.5, 0.2403], ["Te", "2d", 0, 0, 0.5], ["O", "4g", 0.2985, 0, 0], ["O", "4h", 0.3054, 0, 0.5], ["O", "8n", 0, 0.1883, 0.2505]], "relaxed_in": "r²SCAN+U (U = 1.7 eV on Mn)", "starting_structure": "a calculated one from the Alexandria database"}, "ground_state": {"method": "r²SCAN+U", "program": "dft", "energy_above_hull_meV_per_atom": 32}, "notes_on_the_results": {"notes": ["By their coarse meshes of k-points, the list's energies can be several meV off.", "Spins are opposed in half of the Mn–Mn pairs at 4.55 Å and in all at 5.93 Å. The spins form alternating (111) layers, 3.6 Å apart.", "This is the lowest state found from seven collinear starts. The list's distances and energies, per Mn, are from rougher runs with fewer k-points, on the structure relaxed from parallel spins. With the full k-points, and relaxed only where that promised a gain, this state lies 4.6 meV per Mn below parallel spins. Relaxing this order promised next to no gain, so its structure is the one to which the parallel start relaxed. The list leaves out further states, from −0.4 up."]}}